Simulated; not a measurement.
{"reaction": "V(NEtMe)4 → V(NEtMe)3 + NEtMe", "what": "Loss of NEtMe from tetrakis(ethylmethylamido)vanadium as a radical, in the gas", "ligands": {"NEtMe": "ethylmethylamido"}, "about": "Each species is calculated as one uncharged molecule in vacuum, in its lowest form found, whatever its form in a real solid, liquid or vapour. Molecules are chosen to fill series, and some have never been made.", "series": ["Loss of NEtMe from M(NEtMe)4 as a radical, in the gas", "Loss of X from VX4 as a radical, in the gas"], "method": {"program": "The DFT code, in Gaussian basis sets, with all electrons and scalar relativity (X2C).", "structures": "Shapes, conformers and spins were searched with the learned potential OrbMol-v2. The lowest few of each spin were then relaxed in PBE0-D3(BJ), which also gave the harmonic vibrations. That used x2c-TZVPPall on C and H, and the energies' basis on other atoms.", "energies": "Single points on those structures, each with a search for lower electronic states, in x2c-TZVPPall (quadruple zeta from K on) with added diffuse functions, and with no counterpoise correction. Open shells are unrestricted, and so is a singlet where that lowers it. Each species has the spin that is lowest in ωB97M-V, which is the main method. ωB97M(2) is a double hybrid. Its second-order term can fail badly for a partly filled d shell, above all in the first row.", "thermal_terms": "An ideal gas at 1 bar, of rigid rotors with PBE0-D3(BJ)'s unscaled harmonic vibrations. The entropy of modes under about 100 cm⁻¹ is damped by Grimme's formula. Only one conformer counts, so entropies and free energies of floppy molecules are rough. All the methods share these terms, and the spin–orbit shift.", "charges_and_bond_orders": "Intrinsic charges and spin populations come from the DFT code's own form of intrinsic atomic orbitals, and bond orders are Wiberg–Mayer indices in similar orbitals.", "spin_orbit_coupling": "Only degenerate radicals' first-order lowering is counted, from their PBE0 orbitals, or for a free atom from the DFT code's built-in PBE atom."}, "check_against_measurements": "This reaction counts as unchecked, as the check had too few cases like it. On 30 measured transition metals' bond enthalpies (nearly all to F, Cl or methyl, and none of them to Zr or Hf), ωB97M-V is off by a mean of 18 kJ/mol (4.8%), and passes the marks that were set beforehand.", "check_of_the_search": "Of 139 random reactions that were searched again, with 2.5 times the effort and other random starts, 0 of 263 species and 2 of 32 saddles came out over 4 kJ/mol lower. The largest fall in a barrier was 41 kJ/mol (13%). The reaction enthalpies moved by a mean of 0.1 kJ/mol (0.04%). That leaves out 1 whose repeat hadn't ended.", "products_less_reactants": {"enthalpy_at_298_K_kJ_per_mol": {"ωB97M-V": 269.0, "PBE0-D3(BJ)": 270.2, "r²SCAN-D4": 284.0, "ωB97M(2)": 306.8}, "agreement": "The 4 values agree on its sign. They span 38 kJ/mol, or 14% of ωB97M-V's.", "its_parts_kJ_per_mol": {"ωB97M-V electronic energy": 283.4, "spin–orbit shift": 0.0, "PBE0-D3(BJ) zero-point energy": -16.0, "heating to 298 K": 1.6}, "PBE0-D3(BJ)_entropy_at_298_K_J_per_mol_K": 207, "ωB97M-V_Gibbs_energy_at_1_bar_kJ_per_mol": {"298 K": 207, "500 K": 165, "700 K": 123}, "D3(BJ)_dispersion's_part_of_PBE0's_value_kJ_per_mol": 28.5}, "the_broken_bond_in_PBE0-D3(BJ)": {"ligand": "NEtMe", "distances_Å": {"V–N": 1.861}, "bond_order": 0.93, "relaxed_force_constant_N_per_m": 317, "ligand's_intrinsic_charge_e": -0.33, "ligand's_Bader_charge_e": -0.49, "electronic_energy_to_part_the_unrelaxed_fragments_kJ_per_mol": 321, "their_relaxation_afterwards_kJ_per_mol": {"the rest": -28, "the ligand": -8}}, "ceilings_on_the_rate": {"method": "A rough ceiling, as no path was searched: the equilibrium constant, times the rate at which the two products would rejoin if every collision of hard spheres 5 Å across did so, and at most kT/h. A barrier to rejoining, a change of spin or the need to line up makes the real rate lower, perhaps by powers of ten. It's the forward rate alone, in the high-pressure limit, so a small molecule at a reactor's pressure can be far slower, and a surface far faster. The rates aren't checked against measurements, and an error of 10 kJ/mol changes one 8-fold at 300 °C. The methods share their entropies, whose error can be tenfold too, and isn't in the spread.", "200 °C": {"log10_of_the_rate_per_s": {"ωB97M-V": -9.1, "PBE0-D3(BJ)": -9.2, "r²SCAN-D4": -10.7, "ωB97M(2)": -13.2}, "spread_across_methods_in_powers_of_ten": 4.2, "in_ωB97M-V": {"set_by": "the products' parting", "ΔH_kJ_per_mol": 267, "log10_of_the_prefactor_of_exp(−ΔH/RT)_per_s": 20.5}}, "300 °C": {"log10_of_the_rate_per_s": {"ωB97M-V": -3.9, "PBE0-D3(BJ)": -4.0, "r²SCAN-D4": -5.3, "ωB97M(2)": -7.3}, "spread_across_methods_in_powers_of_ten": 3.4, "in_ωB97M-V": {"set_by": "the products' parting", "ΔH_kJ_per_mol": 266, "log10_of_the_prefactor_of_exp(−ΔH/RT)_per_s": 20.4}}, "400 °C": {"log10_of_the_rate_per_s": {"ωB97M-V": -0.3, "PBE0-D3(BJ)": -0.4, "r²SCAN-D4": -1.4, "ωB97M(2)": -3.2}, "spread_across_methods_in_powers_of_ten": 2.9, "in_ωB97M-V": {"set_by": "the products' parting", "ΔH_kJ_per_mol": 265, "log10_of_the_prefactor_of_exp(−ΔH/RT)_per_s": 20.3}}}, "species": [{"species": "V(NEtMe)4", "name": "tetrakis(ethylmethylamido)vanadium", "formula": "C12H32N4V", "spin": "doublet", "⟨S²⟩_in_ωB97M-V": 0.765, "starts_relaxed": {"by the learned potential": 68, "by DFT, until clearly higher": 2}, "in_PBE0-D3(BJ)": {"bonds_to_the_centre": [{"ligand": "NEtMe", "count": 4, "distances_Å": {"V–N": 1.86}, "bond_order": 0.93, "relaxed_force_constant_N_per_m": 319, "ligand's_intrinsic_charge_e": -0.32}], "angles_degrees": {"N–V–N": [109, 110]}, "centre's_charge_e": {"intrinsic": 1.28, "Bader": 1.95}, "centre's_intrinsic_spin_population": 1.17, "dipole_moment_D": 0.12, "highest_filled_level_eV": -5.67, "orbital_gap_eV": 4.99, "zero_point_energy_kJ_per_mol": 1158.8, "entropy_at_298_K_J_per_mol_K": 706, "strongest_harmonic_infrared_bands_[cm⁻¹,km/mol]": [[906, 159], [1020, 376], [1214, 150], [2965, 299], [2975, 363]], "atoms_Å": "V 0.000 0.000 0.000; C -0.388 -1.265 -3.826; C 0.358 -0.359 -2.857; N 0.512 -0.921 -1.532; C 1.471 -1.997 -1.469; H -1.387 -1.492 -3.449; H 0.137 -2.209 -3.981; H -0.492 -0.781 -4.800; H 1.347 -0.117 -3.278; H -0.180 0.588 -2.768; H 1.138 -2.884 -2.023; H 2.444 -1.698 -1.885; H 1.630 -2.302 -0.433; C -1.643 -0.590 3.354; C -0.263 -0.845 2.763; N -0.263 -1.230 1.369; C -0.847 -2.527 1.127; H -2.158 0.193 2.793; H -2.266 -1.485 3.336; H -1.559 -0.268 4.395; H 0.337 0.063 2.866; H 0.245 -1.624 3.353; H -0.329 -3.303 1.710; H -0.762 -2.789 0.072; H -1.911 -2.577 1.392; C 2.852 1.676 2.407; C 2.514 0.783 1.221; N 1.333 1.196 0.494; C 1.498 2.441 -0.217; H 3.090 2.693 2.092; H 3.718 1.284 2.944; H 2.012 1.727 3.103; H 3.381 0.748 0.542; H 2.357 -0.239 1.577; H 0.633 2.628 -0.856; H 1.593 3.298 0.461; H 2.392 2.427 -0.857; C -3.193 1.159 -2.201; C -2.668 0.336 -1.033; N -1.565 0.952 -0.326; C -1.947 2.109 0.444; H -4.002 0.629 -2.707; H -3.584 2.122 -1.871; H -2.401 1.347 -2.928; H -2.337 -0.638 -1.404; H -3.495 0.137 -0.333; H -1.113 2.443 1.063; H -2.796 1.892 1.111; H -2.242 2.953 -0.192"}}, {"species": "V(NEtMe)3", "name": "tris(ethylmethylamido)vanadium", "formula": "C9H24N3V", "spin": "triplet", "⟨S²⟩_in_ωB97M-V": 2.025, "spins_tried": ["singlet", "triplet"], "electronic_energies_of_other_low_spins_over_this_one_kJ_per_mol": {"broken-symmetry singlet (a mixture of spins, with ⟨S²⟩ = 0.99 in ωB97M-V)": {"ωB97M-V": 44.0, "PBE0-D3(BJ)": 43.1, "r²SCAN-D4": 42.1, "ωB97M(2)": 43.1}}, "starts_relaxed": {"by the learned potential": 122, "by DFT, until clearly higher": 4}, "in_PBE0-D3(BJ)": {"bonds_to_the_centre": [{"ligand": "NEtMe", "count": 3, "distances_Å": {"V–N": 1.874}, "bond_order": 0.86, "relaxed_force_constant_N_per_m": 298, "ligand's_intrinsic_charge_e": -0.39}], "angles_degrees": {"N–V–N": [115, 117, 119]}, "centre's_charge_e": {"intrinsic": 1.12, "Bader": 1.63}, "centre's_intrinsic_spin_population": 2.21, "dipole_moment_D": 0.6, "highest_filled_level_eV": -5.37, "orbital_gap_eV": 4.57, "zero_point_energy_kJ_per_mol": 865.2, "entropy_at_298_K_J_per_mol_K": 598, "strongest_harmonic_infrared_bands_[cm⁻¹,km/mol]": [[1064, 139], [1259, 169], [2954, 371], [2961, 219], [2971, 260]], "atoms_Å": "V 0.000 0.000 0.000; C -0.768 3.085 0.329; C 0.648 2.815 0.791; N 1.023 1.434 0.641; C 2.387 1.191 1.033; H -1.484 2.476 0.887; H -1.028 4.135 0.474; H -0.881 2.849 -0.731; H 0.754 3.119 1.846; H 1.345 3.458 0.228; H 2.556 1.440 2.092; H 2.651 0.135 0.911; H 3.105 1.780 0.442; C -0.457 0.102 3.266; C -1.588 -0.560 2.511; N -1.375 -0.678 1.087; C -2.463 -1.406 0.472; H -0.679 0.111 4.335; H 0.481 -0.441 3.122; H -0.300 1.128 2.936; H -2.522 -0.005 2.696; H -1.757 -1.565 2.928; H -2.300 -1.520 -0.600; H -2.563 -2.411 0.904; H -3.425 -0.893 0.619; C 1.999 -0.778 -2.148; C 0.706 -0.360 -2.818; N -0.323 -0.071 -1.852; C -1.532 0.408 -2.467; H 2.763 -1.035 -2.884; H 1.845 -1.659 -1.515; H 2.399 0.033 -1.533; H 0.897 0.520 -3.454; H 0.370 -1.157 -3.500; H -2.279 0.656 -1.710; H -1.358 1.311 -3.072; H -1.975 -0.345 -3.136"}}, {"species": "NEtMe", "name": "ethylmethylaminyl radical", "formula": "C3H8N", "smiles": "CC[N]C", "spin": "doublet", "⟨S²⟩_in_ωB97M-V": 0.754}], "run_times": ["search over shapes, conformers and spins, with the learned potential OrbMol-v2, 3 runs (12 to 49 atoms): 22 to 1,623 s each on 4 vCPUs (AMD EPYC, Intel Xeon).", "PBE0-D3(BJ) relaxations and vibrations, in the DFT code (49 atoms): 1,349 s on 32 vCPUs (AMD EPYC).", "single points in four functionals, with PBE0's charges and bond orders, in the DFT code (49 atoms): 541 s on 32 vCPUs (AMD EPYC).", "PBE0-D3(BJ) relaxations and vibrations, in the DFT code (37 atoms): 2,556 s on 16 vCPUs (AMD EPYC).", "single points in four functionals, with PBE0's charges and bond orders, in the DFT code, 2 runs (37 atoms): 441 to 738 s each on 16 vCPUs (AMD EPYC).", "PBE0-D3(BJ) relaxations and vibrations, in the DFT code (12 atoms): 32 s on 4 vCPUs (AMD EPYC).", "single points in four functionals, with PBE0's charges and bond orders, in the DFT code (12 atoms): 47 s on 4 vCPUs (AMD EPYC).", "PBE0-D3(BJ) single points of the two unrelaxed fragments, in the DFT code (37 atoms): 31 s on 16 vCPUs (AMD EPYC)."]}